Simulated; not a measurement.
{"formula": "BiInSe2", "space_group": "R-3m", "property": "Bader charges", "method": {"name": "r²SCAN+rVV10, with Bader's analysis of the density", "program": "our DFT code", "known_error": "In our tests on over 100 crystals, our DFT code's and VASP's mean charges of an element differed by 0.01 e in the median, and by about 0.3 e at most, in perchlorates, where our DFT code's match a calculation with all the electrons."}, "notes": ["A Bader charge is not an oxidation state: in a salt it's usually smaller, and in an alloy it also counts how the atoms share the space.", "Our own script averages the atoms' charges, and gives any maximum of the density on a bond between two like atoms of a non-metal or metalloid to those atoms.", "Electrons between the atoms, as in an electride, count as an atom's unless the density has a maximum there.", "The values leave out spin–orbit coupling.", "The remaining notes are on the crystal's structure and ground state.", "The ground state's two gaps alone don't show whether spin–orbit coupling has inverted the bands."], "caution": "The crystal's structure or ground state is in some doubt; see the notes after the results.", "values": {"mean_charges_e": {"Bi": 1.04, "In": 0.69, "Se": -0.86}, "mean_basin_volumes_Å3": {"Bi": 24.9, "In": 25.6, "Se": 30.8}}, "structure": {"cell": {"a": 4.256, "c": 21.459}, "sites": [["Bi", "3a", 0, 0, 0], ["In", "3b", 0, 0, 0.5], ["Se", "6c", 0, 0, 0.2549]], "relaxed_in": "r²SCAN+rVV10", "starting_structure": "a calculated one from the Alexandria database"}, "ground_state": {"method": "r²SCAN+rVV10", "program": "our DFT code", "energy_above_hull_meV_per_atom": 90, "magnetic_order": "none"}, "notes_on_the_results": {"notes": ["The remaining notes are on the crystal's structure and ground state.", "The ground state's bands, in r²SCAN+rVV10, touch or overlap only slightly, and that functional can close a real gap."]}, "run_times": {"this_property": ["Our DFT code, r²SCAN+rVV10 single point with Bader charges (4 atoms, 392 k-points): 9 s on 4 vCPUs (AMD EPYC)."]}}